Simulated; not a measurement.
{"formula": "BaCa2Zn3", "space_group": "P4/mmm", "property": "relaxed structure and formation energy", "method": {"name": "r²SCAN", "program": "dft", "known_error": "On alloys and other crystals with few anions or none in our tests, it missed measured formation enthalpies by 0.05 eV per atom and volumes by 1.5% on average. Its competing phases and elements may have used any of our builds. Put on one zero, their energies agreed within 0.13 meV per atom in nine of ten, but about one magnetic run in fifty ended in another state."}, "notes": ["A learned potential took the relaxation's first steps, and DFT finished it. No distortion of lower symmetry was looked for, except any that an order of spins or orbitals brings, so the crystal may be unstable against one.", "The hull is built from a list of measured and predicted phases of these elements, in the same method. Most of those were relaxed by a learned potential and then loosely by DFT, which in a few left the potential's cell as it was.", "The states at the Fermi level are averaged over about 0.1 eV.", "A label such as Zn1 counts that element's sites, in the structure's order.", "The formation energy is relative to bcc Ba, fcc Ca and hcp Zn.", "Our list of phases has no other structure of this formula, so none was compared."], "structure": {"cell": {"a": 3.804, "c": 11.253}, "sites": [["Ba", "1a", 0, 0, 0], ["Ca", "2g", 0, 0, 0.3442], ["Zn", "1d", 0.5, 0.5, 0.5], ["Zn", "2h", 0.5, 0.5, 0.2046]], "relaxed_in": "r²SCAN", "before_relaxation": {"source": "a calculated one from the Alexandria database", "space_group": "P4/mmm", "cell": {"a": 3.829, "c": 11.376}, "sites": [["Ba", "1a", 0, 0, 0], ["Ca", "2g", 0, 0, 0.3453], ["Zn", "1d", 0.5, 0.5, 0.5], ["Zn", "2h", 0.5, 0.5, 0.1995]]}}, "values": {"formation_energy_eV_per_atom": -0.19, "energy_above_hull_meV_per_atom": 53, "cohesive_energy_eV_per_atom": 1.96, "band_gap_eV": 0.0, "states_at_fermi_level_per_eV_per_atom": 0.71, "unenhanced_sommerfeld_coefficient_mJ_per_K2_per_mol_of_atoms": 1.67, "density_g_per_cm3": 4.22, "volume_Å3_per_atom": 27.15, "magnetic_order": "none", "dimensions_of_bonding": 3, "is_polar": false, "nearest_neighbours_Å": {"Ca–Zn": 3.12, "Ba–Zn": 3.54}, "neighbours": {"Ba": "8 Zn at 3.54 Å, 4 Ba at 3.80 Å and 2 Ca at 3.87 Å", "Ca": "8 Zn (4 at 3.12 and 4 at 3.21 Å), 5 Ca (1 at 3.51 and 4 at 3.80 Å) and 1 Ba at 3.87 Å", "Zn1": "8 Ca at 3.21 Å and 2 Zn at 3.32 Å", "Zn2": "4 Ca at 3.12 Å, 1 Zn at 3.32 Å and 4 Ba at 3.54 Å"}, "lowest_mixture_of_other_formulas": [{"formula": "CaZn2", "space_group": "Imma", "share_of_atoms": 0.5, "formation_energy_eV_per_atom": -0.318, "structure_is_from": "the Materials Project"}, {"formula": "CaZn", "space_group": "Pnma", "share_of_atoms": 0.333, "formation_energy_eV_per_atom": -0.252, "structure_is_by_analogy": true}, {"formula": "Ba", "share_of_atoms": 0.167}], "energy_above_that_mixture_meV_per_atom": 53}, "notes_on_the_results": {"notes": ["No lower state came from starting with parallel or opposed spins."]}, "run_times": {"relaxation_and_ground_state": ["The learned potential PET-MAD, first guess at the structure, which DFT may not use (6 atoms): 14 s on 4 vCPUs (AMD EPYC).", "r²SCAN single point, 12 runs: from 6 s (6 atoms, 196 k-points, light settings) to 20 s (12 atoms, 98 k-points, spin-polarised, light settings) on 4 vCPUs (AMD EPYC), summing to 2.5 min.", "r²SCAN single point (12 atoms, 128 k-points, spin-polarised, light settings): 8 s on 16 vCPUs (AMD EPYC).", "r²SCAN relaxation (6 atoms, 256 k-points, 5 steps): 18 s on 4 vCPUs (AMD EPYC).", "r²SCAN relaxation (6 atoms, 486 k-points, 4 steps): 8 s on 16 vCPUs (AMD EPYC).", "r²SCAN single point with band energies (6 atoms, 300 k-points, bands at 126 k-points): 12 s on 4 vCPUs (AMD EPYC).", "Together these used 17 vCPU-minutes."]}}